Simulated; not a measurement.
{"formula": "Cs2MnBr2Cl4", "space_group": "I4/mmm", "property": "Bader charges", "method": {"name": "r²SCAN+U+rVV10 (U = 1.7 eV on Mn), with Bader's analysis of the density", "program": "our DFT code", "known_error": "In our tests on over 100 crystals, our DFT code's and VASP's mean charges of an element differed by 0.01 e in the median, and by about 0.3 e at most, in perchlorates, where our DFT code's match a calculation with all the electrons."}, "notes": ["A Bader charge is not an oxidation state: in a salt it's usually smaller, and in an alloy it also counts how the atoms share the space.", "Our own script averages the atoms' charges, and gives any maximum of the density on a bond between two like atoms of a non-metal or metalloid to those atoms.", "The remaining notes are on the crystal's structure and ground state.", "In our tests on five chlorides and bromides, the gap in r²SCAN with a U was up to 1.5 eV too narrow.", "r²SCAN+U+rVV10 can choose the wrong magnetic order, or give one to a crystal that really has none."], "values": {"mean_charges_e": {"Cs": 0.86, "Mn": 1.59, "Br": -0.49, "Cl": -0.59}, "mean_basin_volumes_Å3": {"Cs": 35.1, "Mn": 8.8, "Br": 35.1, "Cl": 29.9}}, "structure": {"cell": {"a": 7.393, "c": 9.857}, "sites": [["Cs", "4d", 0, 0.5, 0.25], ["Mn", "2a", 0, 0, 0], ["Br", "4e", 0, 0, 0.2524], ["Cl", "8h", 0.2198, 0.2198, 0]], "relaxed_in": "r²SCAN+U+rVV10 (U = 1.7 eV on Mn)", "starting_structure": "a calculated one, made by putting other elements into a structure from the Materials Project or the Crystallography Open Database and relaxing it with the learned potential PET-OMat"}, "ground_state": {"method": "r²SCAN+U+rVV10", "program": "our DFT code", "energy_above_hull_meV_per_atom": 41, "magnetic_order": "antiferromagnetic"}, "run_times": {"this_property": ["Our DFT code, r²SCAN+U+rVV10 single point with Bader charges (18 atoms, 72 k-points, spin-polarised): 51 s on 16 vCPUs (Intel Xeon)."]}}